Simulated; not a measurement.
{"formula": "C7H9N2O4P", "space_group": "P-1", "property": "effective masses", "method": {"name": "r²SCAN+rVV10 without spin–orbit coupling or phonons, as the bare bands' conductivity masses, averaged over each edge's carriers at 300 K", "program": "The DFT code and BoltzTraP2 26.3.1"}, "notes": ["A carrier's mass is the harmonic mean over directions.", "The distance to the next band is the least at one k-point, among the states within 0.1 eV of the edge.", "Coordinates of k are in the reciprocal axes of the conventional cell.", "The remaining notes are on the crystal's structure and ground state.", "In a crystal of molecules, the gap in r²SCAN+rVV10 was typically 35 to 45% narrower than by G₀W₀ in our tests."], "structure": {"cell": {"a": 5.999, "b": 9.352, "c": 9.189, "alpha": 118.51, "beta": 93.75, "gamma": 101.93}, "sites": [["C", "2i", 0.0098, 0.191, 0.4018], ["C", "2i", 0.0081, 0.2438, 0.5721], ["C", "2i", 0.1357, 0.6578, 0.3452], ["C", "2i", 0.1307, 0.7594, 0.6836], ["C", "2i", 0.148, 0.0807, 0.3204], ["C", "2i", 0.2771, 0.6114, 0.4316], ["C", "2i", 0.2739, 0.6612, 0.6002], ["H", "2i", -0.0347, 0.8076, 0.8898], ["H", "2i", 0.1188, 0.2055, 0.6367], ["H", "2i", 0.1374, 0.6182, 0.214], ["H", "2i", 0.2186, 0.9461, 0.935], ["H", "2i", 0.2133, 0.7454, 0.8968], ["H", "2i", 0.2738, 0.4742, 0.958], ["H", "2i", 0.3918, 0.5364, 0.3665], ["H", "2i", 0.3824, 0.6264, 0.6699], ["H", "2i", 0.514, 0.1076, 0.7553], ["P", "2i", 0.3826, 0.2683, 0.9709], ["O", "2i", 0.2108, 0.3752, 0.977], ["O", "2i", 0.2787, 0.1553, 0.0381], ["O", "2i", 0.3835, 0.1597, 0.7753], ["O", "2i", 0.373, 0.6234, 0.9358], ["N", "2i", 0.1329, 0.8153, 0.8603], ["N", "2i", 0.2601, 0.9885, 0.2612]], "relaxed_in": "r²SCAN+rVV10", "starting_structure": "a measured one from the Crystallography Open Database"}, "values": {"electron_mass_mₑ": 5.5, "electron_masses_by_direction_mₑ": {"along a": 2.2, "at 10° from [01−1]": 16, "at 19° from [011]": 28}, "electron_density_of_states_mass_mₑ": 5.4, "effective_density_of_conduction_states_at_300_K_per_cm3": 3.2e+20, "conduction_bottom_at": "zone-boundary point k = (0.5, −0.5, 0)", "distance_to_the_next_conduction_band_eV": 0.11, "hole_mass_mₑ": 6.2, "hole_masses_by_direction_mₑ": {"at 19° from b": 3.0, "at 10° from a": 11, "at 8° from the normal to the ab plane": 17}, "hole_density_of_states_mass_mₑ": 6.3, "effective_density_of_valence_states_at_300_K_per_cm3": 3.9e+20, "valence_top_at": "zone-boundary point k = (0.5, −0.5, 0.5)", "distance_to_the_next_valence_band_eV": 0.03}, "ground_state": {"method": "r²SCAN+rVV10", "program": "dft", "energy_above_hull_meV_per_atom": 194, "magnetic_order": "none"}, "notes_on_the_results": {"notes": ["The remaining notes are on the crystal's structure and ground state.", "Its volume ends 6% smaller than in the measured structure from which it began. The calculation leaves out thermal and zero-point expansion."], "on_the_method": {"known_error": "We have no test on crystals of molecules or on bands as narrow as its electrons' and holes', whose masses depend strongly on the functional, and whose real carriers often hop as small polarons."}}, "run_times": {"this_property": ["r²SCAN+rVV10 single point with band energies, 5 runs (46 atoms, 36 k-points): from 12 s (bands at 48 k-points) to 32 s (bands at 320 k-points) on 16 vCPUs (AMD EPYC), summing to 1.9 min.", "BoltzTraP2, band interpolation and Boltzmann transport (46 atoms, 7 bands, 366 irreducible k-points): 6 s on 4 vCPUs (Intel Xeon).", "Together these used 30 vCPU-minutes."]}}